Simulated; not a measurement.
{"formula": "Mg4Zn", "space_group": "I4/m", "property": "relaxed structure and formation energy", "method": {"name": "r²SCAN", "program": "dft", "known_error": "On alloys and other crystals with few anions or none in our tests, it missed measured formation enthalpies by 0.05 eV per atom and volumes by 1.5% on average. Its competing phases and elements may have used any of our builds. Put on one zero, their energies agreed within 0.13 meV per atom in nine of ten, but about one magnetic run in fifty ended in another state."}, "notes": ["A learned potential took the relaxation's first steps, and DFT finished it. No distortion of lower symmetry was looked for, except any that an order of spins or orbitals brings, so the crystal may be unstable against one.", "The hull is built from a list of measured and predicted phases of these elements, in the same method. Most of those were relaxed by a learned potential and then loosely by DFT, which in a few left the potential's cell as it was.", "The states at the Fermi level are averaged over about 0.1 eV.", "The formation energy is relative to hcp Mg and hcp Zn."], "values": {"formation_energy_eV_per_atom": 0.014, "energy_above_hull_meV_per_atom": 64, "cohesive_energy_eV_per_atom": 1.65, "band_gap_eV": 0.0, "states_at_fermi_level_per_eV_per_atom": 0.36, "unenhanced_sommerfeld_coefficient_mJ_per_K2_per_mol_of_atoms": 0.86, "density_g_per_cm3": 2.63, "volume_Å3_per_atom": 20.5, "magnetic_order": "none", "dimensions_of_bonding": 3, "is_polar": false, "nearest_neighbours_Å": {"Mg–Zn": 2.98}, "neighbours": {"Mg": "3 Zn (2 at 2.98 and 1 at 3.22 Å) and 9 Mg (2 at 3.04, 6 at 3.08 and 1 at 3.26 Å) [cuboctahedron]", "Zn": "12 Mg (8 at 2.98 and 4 at 3.22 Å) [cuboctahedron]"}, "lowest_mixture_of_other_formulas": [{"formula": "Mg", "share_of_atoms": 0.7}, {"formula": "MgZn2", "space_group": "P6_3/mmc", "share_of_atoms": 0.3, "formation_energy_eV_per_atom": -0.165, "structure_is_from": "the Materials Project"}], "energy_above_that_mixture_meV_per_atom": 64}, "structure": {"cell": {"a": 7.086, "c": 4.081}, "sites": [["Mg", "8h", 0.2088, 0.4032, 0], ["Zn", "2a", 0, 0, 0]], "relaxed_in": "r²SCAN", "before_relaxation": {"source": "a calculated one from the Alexandria database", "space_group": "I4/m", "cell": {"a": 6.833, "c": 4.496}, "sites": [["Mg", "8h", 0.2012, 0.3928, 0], ["Zn", "2a", 0, 0, 0]]}}, "notes_on_the_results": {"notes": ["Another structure of this formula, one from Alexandria in space group I4/m too, with much the same sites, lies 23 meV per atom below the crystal. That structure has a formation energy of −0.009 eV per atom and 20.6 Å³ per atom, and is listed with 5 atoms in its primitive cell. On its own mesh of k-points, that structure's gap is zero in r²SCAN.", "No moments survive from a start with parallel spins."]}, "run_times": {"relaxation_and_ground_state": ["The learned potential PET-MAD, first guess at the structure, which DFT may not use (5 atoms): 8 s on 4 vCPUs (Intel Xeon).", "r²SCAN single point, 4 runs (5 atoms): from 3 s (320 k-points, light settings) to 5 s (320 k-points, spin-polarised, light settings) on 4 vCPUs (AMD EPYC), summing to 17 s.", "r²SCAN relaxation, 2 runs (5 atoms, 360 k-points): 4 s (2 steps) and 10 s (9 steps) on 4 vCPUs (AMD EPYC).", "r²SCAN single point with band energies (5 atoms, 500 k-points, bands at 282 k-points): 6 s on 4 vCPUs (AMD EPYC).", "Together these used 3.0 vCPU-minutes."]}}